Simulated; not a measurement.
{"formula": "Ti2RuZn", "space_group": "P4/mmm", "property": "optical response and colour of a metal", "method": {"name": "r²SCAN", "program": "dft", "known_error": "In our tests on 21 metals, its reflectance near 633 nm missed the measured one by 4 percentage points in the median, but by 19 to 28 in copper, TiN and AuAl₂, and in an earlier test by 38 in VN."}, "notes": ["The spectrum is that of independent particles, without local fields or spin–orbit coupling. The free electrons' damping isn't calculated, but taken as 0.1 eV. The transitions between bands are smeared by 0.1 eV, and their lifetimes, which would smooth peaks and dips, are left out.", "A reflectance is a flat surface's at normal incidence, and the colour is that of its mirror reflection in daylight. They and ε are means over polarisations. The film is free-standing and has that mean ε, and the sunlight is AM1.5G. The sphere is far smaller than the wavelength, and a value for a range is a mean over photon energy. The dip is the lowest clear local minimum from 390 to 750 nm, and its place is only rough.", "The lowest plasmon is taken as the first energy at which ε₁ rises through zero with an ε₂ under 2, or under 5 if that zero is sharp. The strongest peak of energy loss can lie far higher. Over 8 eV ε₁ often grazes zero, so the plasmon can be many eV wide, and another zero could have counted. Its energy hasn't been tested against measurement."], "values": {"unscreened_plasma_energy_of_free_electrons_eV": 3.01, "least_unscreened_plasma_energy_over_polarisations_eV": 2.88, "polarisation_of_plasmon_and_onset": "along c", "lowest_plasmon_eV": 14.79, "interband_onset_eV": null, "reflectance_percent": {"450 nm": 49, "550 nm": 54, "633 nm": 58, "650 nm": 58}, "permittivity_at_633_nm": {"ε1": 2.3, "ε2": 28}, "dip_in_reflectance": {"wavelength_nm": 430, "reflectance_percent": 48}, "interband_ε2": {"0.5 eV": 40, "0.75 eV": 33, "1 eV": 23, "1.25 eV": 29, "1.5 eV": 36, "2 eV": 27, "3 eV": 19, "5 eV": 13}, "colour_CIELAB": {"L*": 79, "a*": 2, "b*": 5, "C*": 5}, "sunlight_absorbed_by_an_opaque_piece_percent": 44, "daylight_through_a_10_nm_film_percent": 19, "width_of_hyperbolic_range_eV": 0.0, "absorption_of_a_small_sphere_in_water_um2_per_um3": {"400 to 700 nm": 11, "700 to 1350 nm": 3.2}, "mean_interband_ε2_from_800_to_2500_nm": 31}, "structure": {"cell": {"a": 3.086, "c": 6.224}, "sites": [["Ti", "2g", 0, 0, 0.242], ["Ru", "1c", 0.5, 0.5, 0], ["Zn", "1d", 0.5, 0.5, 0.5]], "relaxed_in": "r²SCAN", "starting_structure": "a calculated one from the Alexandria database"}, "ground_state": {"method": "r²SCAN", "program": "dft", "energy_above_hull_meV_per_atom": 38, "magnetic_order": "none"}, "notes_on_the_results": {"notes": ["The free electrons' plasma energy is 3.01 eV (2.9 across c and 3.3 along c). The plasmon is given for light polarised along c, where the crystal conducts best. That polarisation's ε₁ first rises through zero at 0.49 eV, but with an ε₂ of 40 that is too damped to count as a plasmon. The lowest zero that is sharp, or has little loss, is the plasmon at 14.79 eV.", "Up to 8 eV, the mean ε₂ of the transitions between bands has local peaks of 37 at 1.6 eV and 24 at 3.4 eV. For light polarised along c, the ε₂ of the transitions between bands is already over 1 at 0.3 eV, the lowest energy that is looked at, so no onset is given. A clear window, in which it stays under 1 just above the plasmon, is looked for only where the plasmon lies under 5 eV.", "At 633 nm, by axis, ε is −0.61 + 30i across c and 8.0 + 24i along c. Depending on the polarisation, it reflects 60% across c and 53% along c, a contrast of 8 points by the unrounded values.", "The absorption of a small sphere of it in water has no strong, clear peak between 0.5 and 5 eV, but rises to 42 μm² per μm³ by 5 eV. The sphere's plasmon needs ε₁ near −3.5 and a small ε₂.", "From 1.93 eV to 2.20 eV, ε₁ is negative for one polarisation and positive for another, and that is the widest of several such stretches. But to count as hyperbolic it has to be larger in size than ε₂ in both, and no such range is 0.05 eV wide. Within that stretch it comes nearest at 2.00 eV, where ε is −0.93 + 28i across c and 7.8 + 24i along c."]}, "run_times": {"this_property": ["r²SCAN single point with independent-particle optics (4 atoms, 968 k-points, 484-point k-mesh for the optics, 61 bands, k·p interpolation between the k-points): 30 s on 4 vCPUs (AMD EPYC)."]}}